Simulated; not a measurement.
{"film": "amorphous Al₃O₃N", "guest": "Cu", "charge": "+1", "method": "Plane-wave PAW DFT in our DFT code, at Γ, in fixed periodic cells with one added atom of the guest. Many starts were proposed by a learned potential, and r²SCAN found every structure here, with a cutoff of 330 eV, coarse grids and a held total spin. Energies are single points at those structures, with a free spin and the program's search for lower electronic states, in r²SCAN, r²SCAN+rVV10 and PBEsol at 570 eV, and in HSE06 and DD-PBE0 at 510 eV. (The cutoffs are smooth, and the program's warnings quote their upper ends, 10% higher.) Another method may prefer another site, spin or path than r²SCAN's. DD-PBE0 is PBE0 with 1/ε∞ of exact exchange, here 0.31. A full shell with a wide gap was tested for a magnetic state only in r²SCAN. There is no spin–orbit coupling, and no thermal or zero-point term. A cell's highest filled and lowest empty Kohn–Sham levels are given where they lie at the guest, shifted for its images, which can put them outside the gap.", "cells": "The film is modelled by 6 periodic cells, with no surface, which were chosen from 12 for a low energy and a wide gap. First the learned potential PET-MAD-S 1.6 quenched them from the melt at a median rate of about 60 K/ps, with springs to keep hot anions from pairing. r²SCAN, in an earlier build of our DFT code, then aged each by keeping whichever of over 100 local disturbances lowered it, and r²SCAN+rVV10 relaxed it to zero stress. This record uses 2 of them.", "check_against_measurements": "This film and charge haven't been checked. In the method's main check, which it missed, singly charged ions' barriers in SiO₂ and As₂Se₃ were about a quarter too low. Six looser comparisons were from 56% too low to 31% too high, and four disputed or doubtful measurements were missed by factors of 2 to 9.", "known_errors": "Cells' barriers scatter by a median 21% of their mean. A missed chain leaves a barrier too high, and a missed site too low. Searched twice as hard from another seed, 11 barriers under 2.8 eV moved by a mean of 7% (37% at worst). Higher ones are usually too high: 11 moved by a mean of 12% (39% at worst), mostly downwards. The RPA, at r²SCAN's structures, differed from 113 full shells' barriers by a mean of 4%, and VASP's r²SCAN from 14 barriers by 1%. In cells four times as large, 9 barriers at charge +1 moved by a mean of 1.4%, and 3 other saddles weren't found again. Real films have rarer and deeper traps, and other defects, than a few small cells do.", "film_alone": {"atoms_in_a_cell": {"Al": 48, "N": 16, "O": 48}, "density_g_per_cm3": 3.19, "r²SCAN_permittivity_at_Γ_as_a_median_of_three_cells": {"static": 8.93, "optical": 3.19}, "gap_at_Γ_eV": {"r²SCAN": 3.8, "r²SCAN+rVV10": 3.74, "PBEsol": 3.14, "HSE06": 4.7, "DD-PBE0": 5.99}}, "definitions": "A cell's barrier is the highest top on the lowest chain of hops found that takes the guest from its lowest site to a site at least 10 Å away, and counts from the lowest site. The search, in r²SCAN, pulled the guest from the low sites in many directions, ran elastic bands between some of them, converged the saddles that mattered, and relaxed to both sides of each. The other methods were run only at the first site and r²SCAN's one or two highest tops, so they can miss their own highest. It's that atom's own barrier, with no field and no other defect. The charge is the whole cell's, and the barrier has no correction for its images. The film's strain energy is that of its atoms as they stand, with the guest taken away, over the untouched film. Its lasting change compares the last site with the first, each emptied and relaxed. Two of the film's atoms count as bonded up to 0.33 Å over their covalent radii's sum, unless both are Si, Ge, B or P and they share two or more N, O or C neighbours. A bond is listed as broken or made only if their distance also changes by over 0.5 Å, and a metal's contacts with metals, Si or Ge aren't listed.", "this_charge's_mean_energy_over_the_stablest_at_mid-gap_eV": {"r²SCAN": 0.0, "HSE06": 0.0}, "mean_barrier_eV": {"r²SCAN": 2.51, "r²SCAN+rVV10": 2.54, "PBEsol": 2.4, "HSE06": 2.41, "DD-PBE0": 2.39}, "methods_spread_percent_of_r²SCAN's": 6, "methods_agree_on_the_cells'_order": true, "rates": {"about": "log₁₀ of the rate a second of such a move, from each method's mean barrier, with an assumed prefactor of 10¹³ a second, no field, and the film and the charge unchanged. An error of 0.2 eV is 1.5 powers of ten at 400 °C.", "100 °C": {"r²SCAN": -20.9, "r²SCAN+rVV10": -21.3, "PBEsol": -19.4, "HSE06": -19.5, "DD-PBE0": -19.3, "r²SCAN's_slowest_and_fastest_cells": [-25.5, -16.3]}, "400 °C": {"r²SCAN": -5.8, "r²SCAN+rVV10": -6.0, "PBEsol": -5.0, "HSE06": -5.0, "DD-PBE0": -4.9, "r²SCAN's_slowest_and_fastest_cells": [-8.4, -3.3]}}, "by_cell": {"cell 1": {"search": "9 paths that a learned potential proposed, 413 pulls and 19 bands met 103 sites and 58 converged saddles, in 12,301 force calls, of which the last 4,820 gained little or nothing.", "barrier_eV": {"r²SCAN": 2.85, "r²SCAN+rVV10": 2.87, "PBEsol": 2.63, "HSE06": 2.72, "DD-PBE0": 2.73, "RPA on r²SCAN's orbitals, at Γ only, with a screening cutoff of 400 eV": 2.86}, "r²SCAN": {"lowest_site": {"film's_bonds_changed": {"broken": {"Al–O": 5, "Al–N": 1}, "made": {"Al–O": 5, "Al–N": 1}}, "neighbours_Å": "O 1.86, N 1.90, O 2.25, Al 2.40, O 2.48", "guest's_Bader_charge_e": 0.56, "cell's_moment_μB": 0, "highest_filled_level": {"over_the_film's_valence_edge_eV": -0.27, "share_on_the_guest": 0.7}, "film's_strain_energy_eV": 0.17, "atoms_within_3.6_Å_of_the_guest_xyz": "O -0.53 -1.18 -1.34; N 1.17 1.27 0.80; O -1.53 0.45 1.59; Al 2.03 0.83 -0.97; O -0.04 -1.81 1.70; Al -0.11 1.43 2.34; Al -1.80 -1.36 1.88; Al 0.74 -1.47 -2.51; O 2.15 -0.61 -2.02; Al 1.10 2.98 0.03; Al -2.03 -2.11 -1.29; N 1.40 2.35 -1.75; Al 1.28 -1.33 2.87; N -1.75 1.56 -2.49; N -2.82 -1.90 0.38; O -0.52 3.46 -0.43; O 0.27 0.06 3.52; Al -0.39 2.81 -2.10; Al 2.53 1.40 2.03"}, "highest_top": {"distance_from_the_lowest_site_Å": 8.8, "film's_bonds_changed_since_then": {"broken": {"Al–O": 2}, "made": {"Al–N": 1}}, "neighbours_Å": "O 1.85, O 1.87, Al 2.28, O 2.37, O 2.54, Al 2.79", "guest's_Bader_charge_e": 0.53, "cell's_moment_μB": 0, "highest_filled_level": {"over_the_film's_valence_edge_eV": -0.15, "share_on_the_guest": 0.66}, "film's_strain_energy_eV": 0.97, "atoms_within_3.6_Å_of_the_guest_xyz": "O 1.76 -0.51 -0.25; O -1.38 1.05 -0.70; Al -2.27 -0.21 0.08; Al 2.01 1.24 -0.02; O 0.57 2.20 0.68; O -1.74 -1.06 1.53; Al 1.44 -2.15 0.38; O -0.22 -2.73 0.22; Al 0.92 0.07 -2.63; O 0.17 -1.67 -2.23; Al -0.86 2.69 -0.27; O 1.55 1.54 -1.82; O -2.47 -1.57 -1.02; Al -1.08 -2.59 -1.33; O 1.51 -1.75 2.10; O 2.32 0.98 1.90; O -2.34 1.36 2.31; Al -1.34 -2.82 1.75"}, "hops": [{"top_eV": 2.03, "neighbours_at_the_top_Å": "O 1.99, O 2.04, O 2.49", "next_site_eV": 1.65, "neighbours_there_Å": "O 2.00, O 2.05, O 2.48, O 2.50, Al 2.65, Al 2.65", "guest_moves_Å": 3.8, "film's_largest_move_Å": 0.3}, {"top_eV": 2.25, "neighbours_at_the_top_Å": "O 1.81, O 1.85", "next_site_eV": 1.98, "neighbours_there_Å": "O 1.85, O 1.90, O 2.46, O 2.49, Al 2.60", "guest_moves_Å": 1.8, "film's_largest_move_Å": 1.0}, {"top_eV": 2.51, "neighbours_at_the_top_Å": "O 1.83, O 1.84, O 2.47, Al 2.73", "next_site_eV": 1.15, "neighbours_there_Å": "O 2.00, O 2.07, O 2.27, O 2.55, O 2.55", "guest_moves_Å": 3.6, "film's_largest_move_Å": 0.9}, {"top_eV": 2.85, "neighbours_at_the_top_Å": "O 1.85, O 1.87, Al 2.28, O 2.37, O 2.54, Al 2.79", "next_site_eV": 1.3, "neighbours_there_Å": "O 1.95, O 1.98, O 1.99, Al 2.42, O 2.42, Al 2.43, O 2.45", "guest_moves_Å": 5.1, "film's_largest_move_Å": 0.4, "lesser_sites_passed": 2}, {"top_eV": 2.3, "neighbours_at_the_top_Å": "O 1.92, O 2.02, Al 2.23, N 2.23, O 2.26, Al 2.35, N 2.61", "next_site_eV": 2.0, "neighbours_there_Å": "N 1.90, O 2.00, O 2.13, N 2.25, Al 2.27, Al 2.44, Al 2.48, Al 2.52", "guest_moves_Å": 2.0, "film's_largest_move_Å": 0.6}], "film's_bonds_changed_at_the_end": {"made": {"Al–O": 2}}, "lasting_change_in_the_film_eV": 0.0}}, "cell 2": {"search": "14 paths that a learned potential proposed, 261 pulls and 11 bands met 85 sites and 47 converged saddles, in 7,661 force calls, of which the last 3,608 gained little or nothing.", "barrier_eV": {"r²SCAN": 2.17, "r²SCAN+rVV10": 2.22, "PBEsol": 2.17, "HSE06": 2.1, "DD-PBE0": 2.06}, "r²SCAN": {"lowest_site": {"film's_bonds_changed": {"broken": {"Al–O": 2, "Al–N": 1}, "made": {"Al–O": 2}}, "neighbours_Å": "N 1.88, O 1.88", "guest's_Bader_charge_e": 0.53, "cell's_moment_μB": 0, "highest_filled_level": {"over_the_film's_valence_edge_eV": 0.94, "share_on_the_guest": 0.48}, "film's_strain_energy_eV": 1.41, "atoms_within_3.6_Å_of_the_guest_xyz": "N 1.01 0.91 -1.29; O -1.34 -0.91 0.96; Al -0.34 2.10 -1.39; O -1.87 1.10 -1.50; Al 2.20 -0.43 -1.39; O 0.84 -0.86 2.58; N 2.12 -1.97 -0.24; Al -2.02 -2.24 0.02; Al -0.94 -1.15 2.66; O -0.84 -2.65 -1.35; O 2.38 1.90 0.63; O -0.09 2.13 2.32; Al -3.19 0.48 -0.39; Al 2.24 -1.64 1.71; Al 0.72 -3.20 -0.56; N -0.19 3.34 0.01; Al 1.15 2.92 1.34; Al 2.54 2.08 -1.20; Al -1.41 2.88 1.41; O -0.57 -0.58 -3.45; Al 0.56 0.83 3.42"}, "highest_top": {"distance_from_the_lowest_site_Å": 7.4, "film's_bonds_changed_since_then": {"broken": {"Al–O": 4}, "made": {"Al–O": 3, "Al–N": 1}}, "neighbours_Å": "O 1.85, O 1.86, Al 2.24, O 2.27, O 2.28", "guest's_Bader_charge_e": 0.5, "cell's_moment_μB": 0, "highest_filled_level": {"over_the_film's_valence_edge_eV": 0.21, "share_on_the_guest": 0.66}, "film's_strain_energy_eV": 2.49, "atoms_within_3.6_Å_of_the_guest_xyz": "O -1.35 0.49 -1.17; O 1.63 -0.89 0.16; Al 0.07 2.24 -0.09; O -1.13 -1.97 -0.07; O -0.01 1.43 1.78; Al 0.61 -2.35 0.33; Al -2.24 -1.03 -1.19; Al -0.66 1.21 -2.62; O -1.35 -1.11 2.40; Al 3.00 -0.63 -0.87; O -0.08 2.66 -1.89; Al -1.19 0.67 3.06; O -2.58 1.16 1.92; O 1.00 -2.53 2.13; Al 1.52 2.28 2.10; Al -2.58 -1.87 1.37; O 0.87 0.67 -3.30; O -1.32 3.22 0.11; O 1.07 -3.13 -1.15; N 1.57 3.13 0.38"}, "hops": [{"top_eV": 0.64, "neighbours_at_the_top_Å": "O 1.90, N 1.94", "next_site_eV": 0.03, "neighbours_there_Å": "N 2.02, O 2.13, O 2.17", "guest_moves_Å": 0.4, "film's_largest_move_Å": 1.1}, {"top_eV": 1.23, "neighbours_at_the_top_Å": "O 1.85, O 1.91, N 2.44, Al 2.63", "next_site_eV": 0.33, "neighbours_there_Å": "O 1.86, O 1.86, O 2.44", "guest_moves_Å": 4.3, "film's_largest_move_Å": 0.3, "lesser_sites_passed": 4}, {"top_eV": 1.3, "neighbours_at_the_top_Å": "O 1.89, O 2.06, O 2.37, Al 2.43, O 2.48, O 2.53", "next_site_eV": 1.01, "neighbours_there_Å": "O 1.95, O 1.99, O 2.09, O 2.29, O 2.49", "guest_moves_Å": 2.9, "film's_largest_move_Å": 0.3, "lesser_sites_passed": 2}, {"top_eV": 2.17, "neighbours_at_the_top_Å": "O 1.85, O 1.86, Al 2.24, O 2.27, O 2.28", "next_site_eV": 0.03, "neighbours_there_Å": "N 2.02, O 2.13, O 2.17", "guest_moves_Å": 5.7, "film's_largest_move_Å": 0.3, "lesser_sites_passed": 2}], "film's_bonds_changed_at_the_end": {"broken": {"Al–O": 2}, "made": {"Al–O": 2, "Al–N": 1}}, "lasting_change_in_the_film_eV": -0.74}}}, "run_times": ["further relaxations at one charge, in r²SCAN at the searches' cutoff, in our DFT code, 2 runs (113 atoms): 48 to 64 s each on one H200.", "a stretch of the search for hops, in r²SCAN at the searches' cutoff, in our DFT code, 4 runs (113 atoms): 299 to 780 s each on one H200.", "searches for saddles and their ends with a learned potential, and not DFT, 4 runs (113 atoms): 308 to 490 s each on one shared H100.", "saddles from proposed paths, in r²SCAN at the searches' cutoff, in our DFT code, 2 runs (113 atoms): 96 to 114 s each on one H200.", "bands that could complete a lower chain, in r²SCAN at the searches' cutoff, in our DFT code (113 atoms): 25 s on one H100.", "single points in r²SCAN, with the search for lower states, in our DFT code, 8 runs (112 to 113 atoms): 72 to 482 s each on 8 vCPUs (AMD EPYC, Intel Xeon).", "single points in r²SCAN, then r²SCAN+rVV10, then PBEsol, with the search for lower states, in our DFT code, 4 runs (113 atoms): 117 to 162 s each on 8 vCPUs (AMD EPYC, Intel Xeon).", "single points in HSE06, then DD-PBE0, with the search for lower states, in our DFT code, 4 runs (113 atoms): 13 to 14 s each on one H200.", "relaxations of the film with the guest taken out, in r²SCAN at the searches' cutoff, in our DFT code, 2 runs (112 atoms): 143 to 292 s each on 4 vCPUs (AMD EPYC).", "single point with r²SCAN, then the RPA, in our DFT code, 2 runs (113 atoms): 28 s each on one H200."]}